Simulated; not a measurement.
{"formula": "LaFeTeO6", "space_group": "P-31c", "property": "orbital make-up of the electronic states", "method": {"name": "r²SCAN+U (U = 2.5 eV on Fe), with Löwdin's projections of the states", "program": "our DFT code", "known_error": "In our tests on eleven compounds of Cr to Ni, VASP's U, which acts on other orbitals than our DFT code's, gave the d states 1 to 9 points more of the valence edge, in one made the lowest empty state another band's, and moved the d states' centre up by up to 0.4 eV and the anion's p down by up to 0.6 in the five where those were compared, while another choice of orbitals often changes a share by 10 to 60% of itself."}, "notes": ["Our DFT code projects the states on free atoms' orbitals, made orthogonal by Löwdin's method, and our own script averages over energy, so counts and shares are approximate.", "A shell's centre is the mean energy of the middle 80% of its filled states, over all its element's atoms, and its marks are the means around their 10% and 90% points. Its count includes its share of the bonds, so a formally empty shell has one too.", "What a shell has below the lowest energy that is counted, as in the 2s bands of N, O and F, is left out, so its count can be short.", "Energies are from the valence-band top, and states are counted down to −12 eV, or −17 for Te 5s. A shell may have gaps between its marks, so its centre is a mean and needn't be a level. Weight in a distant band can pull a mark far out, and the centre too.", "The U lowers the filled states of the shell that it acts on and raises the empty ones, so these figures depend on its size.", "The shares of the highest filled and the lowest empty state are means over any states that are degenerate with them. Those within 0.3 eV can differ, since a flatter band nearby can outweigh that state.", "The rest of the states lies in shells that aren't named, such as most elements' outer s, or in no orbital, as between the atoms. Most metals' empty p shells aren't projected on, so their neighbours' counts and shares take in part of that weight.", "The d shell of La is wide enough to take in part of the neighbours' states, so its weight in the filled states can be too high.", "The f shell of La is empty in the free atom, so its count is mixed in from other states, and its weight in the filled states depends much on the projection.", "These states are calculated without spin–orbit coupling, which would split Te 5p.", "The remaining notes are on the crystal's structure and ground state.", "In our tests on oxides, the gap in r²SCAN with a U missed measured ones by 0.5 eV on average, and was about as often too wide as too narrow.", "r²SCAN+U can choose the wrong magnetic order, or give one to a crystal that really has none."], "structure": {"cell": {"a": 5.22, "c": 10.386}, "sites": [["La", "2b", 0, 0, 0], ["Fe", "2c", "1/3", "2/3", 0.25], ["Te", "2d", "2/3", "1/3", 0.25], ["O", "12i", 0.0144, 0.379, 0.645]], "relaxed_in": "r²SCAN+U (U = 2.5 eV on Fe)", "starting_structure": "a calculated one from the Materials Project"}, "values": {"filled_shells": {"La 5d": {"electrons_per_atom": 1.0, "centre_eV": -3.1, "lower_mark_eV": -5.9, "upper_mark_eV": -1.3}, "La 4f": {"electrons_per_atom": 0.2, "centre_eV": -2.0, "lower_mark_eV": -4.8, "upper_mark_eV": -0.7}, "Fe 3d": {"electrons_per_atom": 5.6, "centre_eV": -5.55, "lower_mark_eV": -6.7, "upper_mark_eV": -1.7}, "Te 5s": {"electrons_per_atom": 0.7, "centre_eV": -9.26, "lower_mark_eV": -10.2, "upper_mark_eV": -8.7}, "Te 5p": {"electrons_per_atom": 1.2, "centre_eV": -5.31, "lower_mark_eV": -6.6, "upper_mark_eV": -4.1}, "O 2p": {"electrons_per_atom": 5.0, "centre_eV": -2.53, "lower_mark_eV": -5.5, "upper_mark_eV": -0.8}}, "shares_within_0.3_eV_of_the_valence_band_top_percent": {"O 2p": 79, "Fe 3d": 15, "La 5d": 2, "La 4f": 1, "the rest": 3}, "shares_within_0.3_eV_of_the_conduction_band_bottom_percent": {"Fe 3d": 86, "O 2p": 9, "Te 5s": 2, "La 5d": 1, "La 4f": 1, "the rest": 1}, "shares_of_the_highest_filled_state_percent": {"O 2p": 82, "Fe 3d": 14, "La 5d": 1, "La 4f": 1, "the rest": 3}, "shares_of_the_lowest_empty_state_percent": {"Fe 3d": 82, "O 2p": 9, "Te 5s": 5, "La 4f": 1, "the rest": 3}}, "ground_state": {"method": "r²SCAN+U", "program": "our DFT code", "energy_above_hull_meV_per_atom": 0, "magnetic_order": "antiferromagnetic"}, "run_times": {"this_property": ["Our DFT code, r²SCAN+U single point with density of states (36 atoms, 45 k-points, 396-point k-mesh for the density of states, spin-polarised): 2.2 min on 16 vCPUs (AMD EPYC)."]}}